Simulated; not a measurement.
{"material": "amorphous SiO₂/largely crystalline HfO₂ with an oxide layer of P, at 3.6×10¹⁴ cations/cm²", "family": "thinner and thicker dipole layers between amorphous silica and largely crystalline hafnia", "design": {"dopant": "P", "codopant": null, "share": 50, "cations": 4}, "added_cations_1e14_per_cm2": {"P": 3.63}, "method": "Learned potentials made this structure. NEP89 quenched the two films, and PET-MAD relaxed them, and then, with every mass set to 25 u, melted the middle of the stack at 5000 K, held it at 3200 K for 4.5 ps, cooled it to 1400 K in 9 ps and then to 100 K, and relaxed it. r²SCAN at 500 eV (PAW, Γ point, dipole correction) then relaxed it for up to 12 steps, towards 0.12 eV/Å. Atoms tagged 0 stayed where the potentials put them, and those tagged 2 moved as one body. The undoped stacks' and crystalline oxides' values were calculated beforehand in the DFT code, with the same PAW files. A threshold shift is the vacuum step of a blank, which is the same stack with a layer of HfO₂, less this stack's. In trials with P alone, at eight cations a cell, no chain of bonds joined the silica to the hafnia in 3 of 16 cells. The shift of such a cell is that of two separate faces with the oxide between them, and not of a bonded gate stack. The blank's layer has as many cations as this one. What HSE06 adds to the blank is taken from a blank with eight. No cell was tested for whether bonds still join the silica to the hafnia.", "check_against_measurements": "At this dose the method failed its check. With La, Al and Y, mean shifts from the blank were 0.165 V off, where predicting no shift gives 0.166, though the three came out in the measured order. From the stack with no layer, which wasn't the check's zero, they were 0.05 V off. The measured values were interpolated or scaled from other doses, and the other elements and quantities are unchecked at this one. No measured shift was compared for P.", "limits": "There is no silicon channel, gate metal or fixed charge, and the layer was put at the interface by hand. The potentials have no explicit long-range electrostatics. PET-MAD's energies favour large dipoles more than r²SCAN's do, so it probably exaggerates differences between layers. The slab's free faces can set its gap. The melt's height is fixed by an assumed volume for each oxide, which the added thickness mostly repeats.", "note": "This is one small glass. Its step scatters from glass to glass by 0.6 to 1.2 V, depending on the layer, so only the mean of many is a prediction. A state's shares are as the DFT code divides it among the atoms, and another division would give other shares.", "zero_of_the_shifts": "The blank only adds HfO₂ to HfO₂, which should shift nothing, yet its vacuum step lies 0.21 ± 0.05 V from that of the stack with no layer, for an unknown cause. So the zero of these shifts is unsure by about that much, and those from the blank were mostly more negative than the measured ones.", "threshold_shift_of_all_cells_V": {"mean": -0.43, "standard_error": 0.091, "cells": 123, "mean_from_the_stack_with_no_layer": -0.207}, "r2SCAN": {"vacuum_step_hafnia_less_silica_eV": -1.564, "slab_gap_eV": 3.877, "highest_filled_state_shares": {"O": 0.97, "Si": 0.03, "Hf": 0.0, "P": 0.0}, "lowest_empty_state_shares": {"O": 0.44, "Si": 0.0, "Hf": 0.56, "P": 0.0}, "threshold_shift_V": -0.315, "largest_force_left_eV_per_angstrom": 0.081, "dopants": {"P": {"effective_coordination_number": 3.91, "oxygen_bond_angstrom": 1.533, "share_of_its_oxygens_on_Si": 0.13, "share_of_its_oxygens_on_Hf": 0.73}}, "Si_O_Si_bridges": 46, "oxygens_on_one_Si": 4, "O_O_bonds": 0}, "structure_from_the_learned_potentials": {"cell_angstrom": [10.5, 10.5, 29.0], "elements": "O Si Si O O Si Si O O Si O O O O O O Si Si O O O O O Si O O O O O Si O O Si Si Si O O O O O Si O Si O O Si O Si O O O O O O Si Si Si O Si O Si O O O O O Si Si Si O O O O O Hf O O O O O Hf O Hf O Hf O O O O Hf O O O O O Hf O Hf Hf O Hf O O Hf Hf O O O O Hf O O Hf O O Hf Hf O Hf Hf O Hf Hf O O O Hf O O O O Hf O Hf O O Hf Hf O O O O O O O O O O O O O O P O P P O P", "tags": "10001001011011011111001100001111101001110010110010011001110010110010011122221221212122121122222112222121121211221221121211111121211221122211111111111111111111", "positions_angstrom": [[1.087, 3.094, 10.742], [0.858, 0.258, 6.72], [0.683, 7.931, 6.372], [0.767, 7.976, 8.002], [6.241, 5.812, 11.861], [5.648, 7.048, 6.626], [1.409, 3.101, 6.785], [3.756, 5.679, 12.533], [6.904, 7.275, 5.574], [4.079, 2.046, 11.891], [9.014, 8.805, 11.955], [8.52, 2.298, 8.247], [5.042, 3.363, 12.208], [4.929, 0.631, 11.822], [2.857, 6.079, 8.092], [3.014, 5.828, 16.756], [2.44, 6.008, 13.397], [5.187, 4.912, 12.743], [10.169, 6.901, 10.711], [1.656, 8.71, 10.448], [10.346, 3.455, 6.527], [1.143, 9.414, 5.838], [2.818, 2.2, 12.929], [8.898, 10.401, 12.122], [4.306, 6.373, 5.97], [8.108, 4.556, 7.026], [7.948, 8.412, 7.659], [8.141, 2.042, 5.774], [7.428, 0.286, 11.588], [8.399, 3.461, 9.507], [8.961, 3.001, 10.932], [2.161, 6.179, 10.452], [6.052, 7.141, 10.956], [8.178, 8.204, 6.038], [6.01, 10.088, 11.18], [1.36, 10.481, 8.243], [1.685, 6.778, 5.844], [3.369, 1.926, 10.41], [6.12, 9.757, 9.57], [1.409, 7.029, 12.673], [8.206, 0.493, 6.328], [6.148, 6.028, 7.775], [10.359, 2.421, 11.545], [6.993, 0.261, 7.423], [1.853, 4.603, 13.885], [1.198, 7.247, 11.091], [1.627, 2.932, 8.372], [8.802, 3.104, 6.851], [9.764, 9.191, 9.558], [5.395, 8.51, 7.356], [6.852, 3.969, 9.277], [1.452, 2.406, 15.268], [4.772, 6.744, 9.974], [9.749, 0.4, 6.842], [2.838, 5.842, 6.498], [2.402, 3.062, 9.785], [9.054, 8.048, 10.51], [7.539, 7.421, 10.212], [6.639, 9.308, 8.091], [1.596, 1.596, 6.152], [1.655, 2.97, 13.798], [2.412, 4.269, 6.212], [5.755, 8.554, 11.748], [10.089, 0.802, 11.48], [9.667, 7.594, 5.848], [8.064, 9.692, 5.333], [3.448, 5.858, 9.572], [0.899, 9.18, 9.093], [7.376, 5.182, 8.343], [8.863, 5.056, 9.205], [0.182, 2.787, 13.076], [3.517, 4.256, 9.745], [4.696, 6.459, 21.856], [4.366, 8.208, 23.667], [3.217, 9.959, 23.241], [7.175, 4.709, 23.62], [8.953, 0.136, 13.736], [9.619, 8.212, 23.664], [7.217, 9.962, 21.661], [7.329, 9.547, 17.955], [0.554, 1.209, 22.134], [4.63, 10.407, 17.829], [5.81, 4.708, 22.142], [2.876, 7.024, 14.612], [3.22, 2.958, 23.238], [1.922, 4.714, 23.617], [3.648, 8.374, 19.162], [7.223, 6.453, 21.659], [8.59, 0.829, 19.549], [1.706, 8.939, 18.607], [4.693, 2.959, 21.848], [4.692, 9.962, 21.856], [9.944, 6.462, 21.851], [1.921, 1.209, 23.607], [9.618, 4.714, 23.667], [9.031, 9.34, 19.62], [2.975, 4.501, 19.361], [8.473, 6.459, 23.244], [5.808, 1.211, 22.145], [9.616, 1.205, 23.662], [8.472, 2.96, 23.249], [5.828, 4.078, 16.88], [1.968, 2.963, 21.654], [2.157, 2.609, 19.55], [7.728, 1.01, 17.672], [7.224, 2.96, 21.662], [4.531, 7.753, 16.254], [9.944, 2.963, 21.858], [0.534, 1.571, 20.069], [5.469, 8.582, 18.254], [9.938, 9.959, 21.846], [7.177, 8.209, 23.612], [5.707, 5.897, 16.117], [1.968, 9.956, 21.654], [1.972, 6.459, 21.654], [9.332, 2.893, 19.69], [7.086, 6.04, 19.557], [4.362, 1.214, 23.666], [3.777, 6.265, 19.758], [3.22, 6.458, 23.242], [0.389, 4.296, 19.835], [0.588, 1.45, 16.732], [1.253, 5.147, 18.072], [9.206, 8.645, 15.245], [9.383, 2.359, 17.726], [1.864, 6.771, 18.978], [0.559, 4.713, 22.14], [10.367, 6.042, 16.985], [1.925, 8.211, 23.611], [1.439, 3.097, 17.745], [0.36, 8.593, 20.087], [8.471, 9.958, 23.243], [7.174, 1.213, 23.622], [9.141, 7.533, 16.995], [6.077, 8.051, 20.057], [4.364, 4.705, 23.661], [0.558, 8.213, 22.136], [5.806, 8.21, 22.142], [8.502, 7.424, 18.988], [1.718, 0.358, 17.944], [5.486, 4.984, 20.15], [10.072, 9.178, 17.875], [8.165, 4.438, 19.334], [5.421, 6.478, 18.221], [9.008, 0.551, 16.112], [2.064, 8.232, 16.664], [7.404, 6.716, 16.422], [5.614, 5.224, 14.276], [4.387, 2.843, 15.135], [3.728, 1.308, 19.764], [4.264, 2.342, 17.617], [6.358, 1.741, 16.371], [4.714, 1.204, 18.61], [6.13, 1.451, 19.108], [9.608, 10.096, 15.033], [5.207, 2.766, 16.336], [0.58, 10.392, 15.165], [3.049, 7.229, 16.123]]}, "structure_after_r2SCAN": {"cell_angstrom": [10.5, 10.5, 29.0], "elements": "O Si Si O O Si Si O O Si O O O O O O Si Si O O O O O Si O O O O O Si O O Si Si Si O O O O O Si O Si O O Si O Si O O O O O O Si Si Si O Si O Si O O O O O Si Si Si O O O O O Hf O O O O O Hf O Hf O Hf O O O O Hf O O O O O Hf O Hf Hf O Hf O O Hf Hf O O O O Hf O O Hf O O Hf Hf O Hf Hf O Hf Hf O O O Hf O O O O Hf O Hf O O Hf Hf O O O O O O O O O O O O O O P O P P O P", "tags": "10001001011011011111001100001111101001110010110010011001110010110010011122221221212122121122222112222121121211221221121211111121211221122211111111111111111111", "positions_angstrom": [[1.071, 2.95, 10.744], [0.858, 0.258, 6.72], [0.683, 7.931, 6.372], [0.767, 7.976, 8.002], [6.271, 5.732, 11.91], [5.648, 7.048, 6.626], [1.409, 3.101, 6.785], [3.799, 5.552, 12.572], [6.904, 7.275, 5.574], [4.087, 1.963, 11.898], [9.031, 8.675, 11.97], [8.52, 2.298, 8.247], [5.074, 3.26, 12.195], [4.929, 0.544, 11.811], [2.857, 6.079, 8.092], [3.233, 5.381, 16.754], [2.484, 5.89, 13.432], [5.231, 4.791, 12.77], [10.236, 6.852, 10.73], [1.657, 8.705, 10.458], [10.346, 3.455, 6.527], [1.143, 9.414, 5.838], [2.84, 2.13, 12.954], [8.927, 10.247, 12.269], [4.306, 6.373, 5.97], [8.108, 4.556, 7.026], [7.948, 8.412, 7.659], [8.141, 2.042, 5.774], [7.424, 0.145, 11.837], [8.4, 3.456, 9.514], [8.96, 2.939, 10.923], [2.229, 6.188, 10.482], [6.086, 7.04, 10.972], [8.178, 8.204, 6.038], [6.043, 10.002, 11.243], [1.36, 10.481, 8.243], [1.685, 6.778, 5.844], [3.375, 1.872, 10.416], [6.234, 9.736, 9.617], [1.492, 6.964, 12.717], [8.206, 0.493, 6.328], [6.148, 6.028, 7.775], [10.333, 2.329, 11.572], [6.993, 0.261, 7.423], [1.859, 4.493, 13.916], [1.253, 7.234, 11.131], [1.627, 2.932, 8.372], [8.802, 3.104, 6.851], [9.765, 9.145, 9.573], [5.395, 8.51, 7.356], [6.852, 3.969, 9.277], [1.475, 2.23, 15.281], [4.822, 6.641, 9.975], [9.749, 0.4, 6.842], [2.838, 5.842, 6.498], [2.392, 3.0, 9.793], [9.088, 7.966, 10.51], [7.57, 7.322, 10.22], [6.639, 9.308, 8.091], [1.596, 1.596, 6.152], [1.65, 2.856, 13.827], [2.412, 4.269, 6.212], [5.761, 8.454, 11.743], [10.036, 0.714, 11.583], [9.667, 7.594, 5.848], [8.064, 9.692, 5.333], [3.465, 5.811, 9.564], [0.899, 9.18, 9.093], [7.376, 5.182, 8.343], [8.863, 5.049, 9.214], [0.18, 2.717, 13.093], [3.485, 4.211, 9.753], [5.101, 5.909, 22.008], [4.771, 7.658, 23.819], [3.622, 9.409, 23.394], [7.58, 4.159, 23.773], [9.178, -0.206, 13.888], [10.024, 7.662, 23.817], [7.622, 9.412, 21.814], [7.672, 9.063, 18.134], [0.958, 0.659, 22.287], [5.027, 9.925, 17.955], [6.215, 4.158, 22.295], [2.979, 6.794, 14.708], [3.625, 2.409, 23.391], [2.327, 4.164, 23.77], [3.988, 7.91, 19.308], [7.628, 5.903, 21.812], [8.941, 0.32, 19.733], [2.035, 8.504, 18.76], [5.098, 2.409, 22.0], [5.097, 9.412, 22.009], [10.35, 5.913, 22.004], [2.326, 0.659, 23.76], [10.023, 4.164, 23.82], [9.372, 8.819, 19.788], [3.342, 4.022, 19.471], [8.878, 5.909, 23.397], [6.213, 0.661, 22.298], [10.021, 0.655, 23.815], [8.877, 2.41, 23.402], [6.169, 3.604, 16.813], [2.373, 2.413, 21.807], [2.484, 2.131, 19.658], [8.104, 0.515, 17.836], [7.628, 2.41, 21.815], [4.761, 7.301, 16.361], [10.349, 2.413, 22.011], [0.918, 1.031, 20.23], [5.794, 8.075, 18.398], [10.343, 9.409, 21.998], [7.582, 7.659, 23.765], [5.949, 5.475, 16.207], [2.373, 9.406, 21.806], [2.377, 5.909, 21.807], [9.682, 2.355, 19.892], [7.431, 5.511, 19.685], [4.767, 0.664, 23.819], [4.125, 5.765, 19.918], [3.625, 5.908, 23.395], [0.786, 3.741, 19.979], [0.915, 1.072, 16.798], [1.584, 4.698, 18.19], [9.565, 8.257, 15.349], [9.756, 1.872, 17.923], [2.243, 6.281, 19.112], [0.964, 4.163, 22.292], [10.642, 5.616, 17.188], [2.33, 7.661, 23.764], [1.819, 2.643, 17.838], [0.714, 8.065, 20.234], [8.876, 9.408, 23.396], [7.579, 0.663, 23.774], [9.416, 7.108, 17.102], [6.394, 7.497, 20.197], [4.77, 4.155, 23.814], [0.962, 7.663, 22.289], [6.211, 7.66, 22.295], [8.807, 6.931, 19.102], [2.016, -0.088, 18.016], [5.859, 4.459, 20.298], [10.382, 8.698, 18.042], [8.548, 3.932, 19.544], [5.708, 5.961, 18.333], [9.393, 0.113, 16.27], [2.324, 7.798, 16.85], [7.639, 6.342, 16.522], [5.673, 4.98, 14.319], [4.823, 2.196, 15.123], [4.096, 0.873, 19.825], [4.663, 1.851, 17.639], [6.798, 1.256, 16.479], [5.091, 0.755, 18.681], [6.498, 1.024, 19.202], [9.934, 9.713, 15.117], [5.613, 2.234, 16.345], [0.904, 10.043, 15.17], [3.274, 6.819, 16.211]]}, "run_times": ["melt and quench of 2 cells with the learned potential PET-MAD, 64 runs (158 atoms): 2,179 to 6,415 s each on 4 vCPUs (AMD EPYC, Intel Xeon).", "r²SCAN relaxation, 128 runs (158 atoms): 103 to 735 s each on 16 vCPUs (AMD EPYC, Intel Xeon).", "HSE06 single point, 4 runs (158 atoms): 361 to 470 s each on 16 vCPUs (AMD EPYC)."]}